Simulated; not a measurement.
{"formula": "SrSnSi3O9", "space_group": "P-6c2", "property": "Pockels effect", "method": {"name": "r²SCAN perturbation theory for χ⁽²⁾, the Raman tensors, the Born charges and the vibrations at Γ, in a clamped cell at 0 K and at low optical frequency", "program": "The DFT code, with our own scripts for combining those by Veithen, Gonze and Ghosez's formula", "known_error": "In our tests on ten bulk crystals with gaps over 1.5 eV in r²SCAN, a main entry was typically 16% from the measured one and 0.6 to 1.3 times it, but three or four times off against films of AlN and GaN, and other entries were rougher."}, "notes": ["r is in Voigt's notation, with x along a and z along c. Symmetry gives the entries that aren't listed, and all change sign in the inverted crystal.", "Each largest value is over all polarisations of the light and directions of the field. The field's sense, which isn't given, is the one that makes r positive, and its parts' signs follow that.", "A field E changes the refractive index n by −n³rE/2.", "The values leave out spin–orbit coupling.", "The remaining notes are on the crystal's structure and ground state.", "The gap in r²SCAN is typically 20 to 30% too narrow, by our tests."], "structure": {"cell": {"a": 6.614, "c": 9.902}, "sites": [["Sr", "2a", 0, 0, 0], ["Sn", "2c", "1/3", "2/3", 0], ["Si", "6k", 0.4379, 0.0497, 0.25], ["O", "6k", 0.4157, 0.2852, 0.25], ["O", "12l", 0.0873, 0.3969, 0.1135]], "relaxed_in": "r²SCAN", "starting_structure": "a guess, made by putting other elements into another crystal's structure, and relaxing or resizing it with learned potentials"}, "values": {"largest_r_pm_per_V": 0.85, "largest_n3r_pm_per_V": 3.83, "largest_n3r_over_the_permittivity_along_the_field_pm_per_V": 0.53, "of_the_largest_r": {"light_polarised": "along a", "field": "at θ = 90° from z and φ = 90° from x", "electrons_part_pm_per_V": 0.31, "ions_part_pm_per_V": 0.55, "clamped_permittivity_along_the_field": 7.18, "vibrations_that_give_most": [{"frequency_cm-1": 125, "part_pm_per_V": 0.32, "kinetic_energy": "77% on Sr and 12% on O"}, {"frequency_cm-1": 153, "part_pm_per_V": 0.12, "kinetic_energy": "61% on O and 37% on Si"}, {"frequency_cm-1": 229, "part_pm_per_V": -0.11, "kinetic_energy": "47% on Sn, 35% on O and 17% on Si"}]}, "r_pm_per_V": {"r22": -0.85}, "electrons_parts_pm_per_V": {"r22": -0.31}, "ions_parts_pm_per_V": {"r22": -0.55}, "refractive_indices_for_light_polarised": {"across c": 1.65, "along c": 1.641}}, "ground_state": {"method": "r²SCAN", "program": "dft", "energy_above_hull_meV_per_atom": 0, "magnetic_order": "none"}, "notes_on_the_results": {"notes": ["The electrons' response keeps r²SCAN's own gap, which is about 4.6 eV on its k-mesh, though a mesh can miss the band edges. The cell is clamped, as above its acoustic resonances, so the part that a piezoelectric strain adds is left out.", "The product n³r is largest for about the same light and field as r.", "The ratio of n³r to the clamped permittivity along the field is largest for about the same light and field as r."]}, "run_times": {"this_property": ["r²SCAN DFPT Raman tensors and χ⁽²⁾ with their ground state (28 atoms, 18 k-points, further k-points of its own for the field's response): 70 s on 16 vCPUs (Intel Xeon).", "r²SCAN DFPT Γ-point phonons, permittivity and Born charges with their ground state (28 atoms, 48 k-points, further k-points of its own for the field's response): 81 s on 16 vCPUs (AMD EPYC).", "Together these used 40 vCPU-minutes."]}}